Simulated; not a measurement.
{"formula": "C12H10MgO5S", "space_group": "C2/c", "property": "one free layer's structure and bands, and the energy to peel it off the crystal", "method": {"name": "r²SCAN+rVV10, with HSE06 for the gap that is marked so", "program": "dft", "known_error": "In our tests its exfoliation energies lay within the wide scatter of measurements for three crystals and 35% under the one measurement for a fourth, the gaps of 11 monolayers were on average a fifth narrower than tunnelling spectra give on a substrate (which itself narrows them), and the ionisation energies of three dichalcogenides were within 0.15 eV of the usual values on a substrate, so that with the narrow gaps their affinities came out 0.4 to 0.6 eV too large, while wide-gap BN's ionisation energy was 1.5 eV too small. Those tests were all without HSE06."}, "notes": ["The layers touch through hydrogen atoms and may be held by hydrogen bonds, which hold none of the crystals in our tests.", "Here k is in the reciprocal vectors of the layer's cell.", "The layer's values leave out spin–orbit coupling.", "The shortest contact between the crystal's layers is H–O.", "The layer was relaxed with about 14 Å of vacuum between its images, keeping its symmetry, and wasn't tested for distortions or unstable vibrations.", "The space group and the ground state are the bulk crystal's, as are the sizes of the errors in the later notes, though their warnings about the method hold for the layer too.", "The remaining notes are on the crystal's structure and ground state.", "The gap in r²SCAN+rVV10 is typically 20 to 30% too narrow, by our tests."], "caution": "Some of these results are doubtful; see the notes after them.", "structure": {"free_layer": {"layer_group_in_its_standard_setting": "p112/a", "cell": {"a": 5.907, "b": 11.586, "gamma": 96.51}, "columns": ["element", "x", "y", "height_Å"], "atoms": [["Mg", 0.75, 0.0, -0.409], ["Mg", 0.25, 0.0, 0.409], ["H", 0.5046, 0.3117, -3.552], ["H", 0.9954, 0.6883, -3.552], ["H", 0.6486, 0.9503, -3.054], ["H", 0.8514, 0.0497, -3.054], ["H", 0.6343, 0.5727, -2.505], ["H", 0.8657, 0.4273, -2.505], ["H", 0.0783, 0.8592, -2.04], ["H", 0.4217, 0.1408, -2.04], ["H", 0.7152, 0.7396, -0.961], ["H", 0.7848, 0.2604, -0.961], ["H", 0.2152, 0.7396, 0.961], ["H", 0.2848, 0.2604, 0.961], ["H", 0.5783, 0.8592, 2.04], ["H", 0.9217, 0.1408, 2.04], ["H", 0.1343, 0.5727, 2.505], ["H", 0.3657, 0.4273, 2.505], ["H", 0.1486, 0.9503, 3.054], ["H", 0.3514, 0.0497, 3.054], ["H", 0.0046, 0.3117, 3.552], ["H", 0.4954, 0.6883, 3.552], ["C", 0.1922, 0.38, -3.091], ["C", 0.3078, 0.62, -3.091], ["C", 0.1509, 0.7003, -2.97], ["C", 0.3491, 0.2997, -2.97], ["C", 0.5117, 0.6347, -2.381], ["C", 0.9883, 0.3653, -2.381], ["C", 0.1982, 0.7954, -2.133], ["C", 0.3018, 0.2046, -2.133], ["C", 0.5581, 0.7287, -1.531], ["C", 0.9419, 0.2713, -1.531], ["C", 0.099, 0.1895, -1.391], ["C", 0.401, 0.8105, -1.391], ["C", 0.599, 0.1895, 1.391], ["C", 0.901, 0.8105, 1.391], ["C", 0.0581, 0.7287, 1.531], ["C", 0.4419, 0.2713, 1.531], ["C", 0.6982, 0.7954, 2.133], ["C", 0.8018, 0.2046, 2.133], ["C", 0.0117, 0.6347, 2.381], ["C", 0.4883, 0.3653, 2.381], ["C", 0.6509, 0.7003, 2.97], ["C", 0.8491, 0.2997, 2.97], ["C", 0.6922, 0.38, 3.091], ["C", 0.8078, 0.62, 3.091], ["O", 0.0428, 0.5158, -4.881], ["O", 0.4572, 0.4842, -4.881], ["O", 0.75, 0.0, -2.492], ["O", 0.0531, 0.0981, -0.58], ["O", 0.4469, 0.9019, -0.58], ["O", 0.5531, 0.0981, 0.58], ["O", 0.9469, 0.9019, 0.58], ["O", 0.25, 0.0, 2.492], ["O", 0.5428, 0.5158, 4.881], ["O", 0.9572, 0.4842, 4.881], ["S", 0.25, 0.5, -4.182], ["S", 0.75, 0.5, 4.182]], "relaxed_in": "r²SCAN+rVV10"}, "bulk_crystal": {"cell": {"a": 12.557, "b": 18.567, "c": 5.943, "beta": 113.77}, "sites": [["Mg", "4e", 0, 0.0246, 0.25], ["H", "8f", 0.0173, 0.1642, 0.1398], ["H", "8f", 0.0685, 0.3651, 0.4327], ["H", "8f", 0.1364, 0.1075, 0.7157], ["H", "8f", 0.1946, 0.3123, 0.1996], ["H", "8f", 0.2361, 0.4464, 0.5176], ["C", "8f", 0.1206, 0.335, 0.8118], ["C", "8f", 0.1325, 0.3721, 0.6192], ["C", "8f", 0.1893, 0.0739, 0.0919], ["C", "8f", 0.2024, 0.1124, 0.9011], ["C", "8f", 0.2033, 0.3427, 0.0522], ["C", "8f", 0.2264, 0.4174, 0.6665], ["O", "4e", 0, 0.1319, 0.25], ["O", "8f", 0.0213, 0.2396, 0.9747], ["O", "8f", 0.0985, 0.0308, 0.0469], ["S", "4e", 0, 0.721, 0.25]], "relaxed_in": "r²SCAN+rVV10", "starting_structure": "a measured one from the Crystallography Open Database"}}, "values": {"exfoliation_energy_meV_per_Å2": null, "layer_band_gap_eV": null, "layer_spacing_in_the_crystal_Å": 9.28, "shortest_contact_between_layers_Å": 1.72}, "ground_state": {"method": "r²SCAN+rVV10", "program": "dft", "energy_above_hull_meV_per_atom": 212, "magnetic_order": "none"}, "notes_on_the_results": {"notes": ["The state of the free layer is in doubt, since its cell was still changing at our limit on its steps. So the relaxed layer's figures are unreliable, and none is given as a value. Its structure is given as its runs left it.", "The layer's gap comes out indirect, with its valence top at Γ and its conduction bottom at a point near k = (0.39, −0.18), but by under 0.1 eV, too little for the method to settle.", "In HSE06, by the DFT code, at the same positions and without spin–orbit coupling, the layer's gap is 4.55 eV, direct or nearly so. The crystal's gap in HSE06 is 4.18 eV."]}, "run_times": {"this_property": ["r²SCAN+rVV10 single point, 8 runs (58 atoms): from 10 s (24 k-points) to 14 s (8 k-points, cell with vacuum) on 16 vCPUs (AMD EPYC), summing to 98 s.", "r²SCAN+rVV10 relaxation in a fixed cell, 13 runs (58 atoms): from 20 s (8 k-points, cell with vacuum, 5 steps) to 35 s (8 k-points, cell with vacuum, 7 steps) on 16 vCPUs (AMD EPYC), summing to 6.1 min.", "r²SCAN+rVV10 single point with band energies, 3 runs (58 atoms, 8 k-points, cell with vacuum): from 23 s (bands at 11 k-points) to 60 s (bands at 56 k-points) on 16 vCPUs (AMD EPYC), summing to 1.8 min.", "HSE06 single point with band energies (58 atoms, 6 k-points, bands at 4 k-points, cell with vacuum): 42 s on 32 vCPUs (AMD EPYC).", "HSE06 single point with band energies (58 atoms, 10 k-points, bands at 6 k-points): 28 s on 16 vCPUs (AMD EPYC).", "Together these used 3.0 vCPU-hours."]}}